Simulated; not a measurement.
{"formula": "Ce2AuS4", "space_group": "C2/m", "property": "magnetic ground state among collinear orders", "method": {"name": "r²SCAN+rVV10", "program": "dft", "known_error": "On compounds of Ce, Yb and the actinides in our tests, it told rightly whether a magnet has a net moment or is an antiferromagnet in 29 of 41, and gave moments to 30 of 43 that have no magnetic order. Its competing phases and elements may have used any of our builds. Put on one zero, their energies agreed within 0.13 meV per atom in nine of ten, but about one magnetic run in fifty ended in another state."}, "notes": ["The moments are spins alone, and a site's is that within a sphere whose radius is about 0.4 of its atom's shortest bond.", "A label such as Ce1 counts that element's sites, in the structure's order.", "The values with spin–orbit coupling rest on a further run, with no atom moved and the spins started along c. All the others leave it out. A small change in Ce's spin doesn't show that the coupling matters little.", "r²SCAN leaves the 4f electron of trivalent Ce at the Fermi level, which can make an insulator a metal. A partly filled 4f shell has several states in r²SCAN, and a calculation can end in one that is up to 0.1 eV per atom above the lowest.", "r²SCAN+rVV10 can give a metal moments that are too large, or that the real one lacks, and can choose the wrong order.", "The moment on Ce is the spin alone, without the orbital moment, which opposes the spin and is usually larger."], "caution": "Some of these results are doubtful; see the notes after them.", "structure": {"cell": {"a": 16.086, "b": 4.332, "c": 11.942, "beta": 121.71}, "sites": [["Ce", "4i", 0.1141, 0, 0.4365], ["Ce", "4i", 0.3193, 0, 0.1947], ["Au", "4i", 0.4029, 0, 0.8595], ["S", "4i", 0.0859, 0, 0.648], ["S", "4i", 0.2715, 0, 0.3974], ["S", "4i", 0.3078, 0, 0.9496], ["S", "4i", 0.4772, 0, 0.7403]], "relaxed_in": "r²SCAN+rVV10", "starting_structure": "a calculated one from the Alexandria database"}, "values": {"magnetic_order": "antiferromagnetic", "kind_of_order_is_decided_in_this_method": true, "net_moment_μB_per_formula_unit": 0.0, "site_moments_μB": {"Ce1": [0.55, -0.55], "Ce2": [0.61, -0.61], "S1": [0.05, -0.05]}, "with_spin_orbit": {"sizes_of_spin_moments_μB": {"Ce": 0.57}}, "without_it_on_the_same_k_points": {"sizes_of_spin_moments_μB": {"Ce": 0.58}}, "list_of_orders": [{"order": "the ground state's order (spins opposed in none of the Ce1–Ce1 pairs at 4.33 Å, all at 4.37 Å, none of the Ce1–Ce2 pairs at 4.50 Å, all at 5.40 Å and all at 7.09 Å)", "energy_meV_per_magnetic_atom": -13.7}, {"order": "spins opposed in none of the Ce1–Ce1 pairs at 4.33 Å, none at 4.37 Å, all of the Ce1–Ce2 pairs at 4.50 Å, all at 5.40 Å and none at 7.09 Å", "energy_meV_per_magnetic_atom": -10.9}, {"order": "spins opposed in none of the Ce1–Ce1 pairs at 4.33 Å, all at 4.37 Å, all of the Ce1–Ce2 pairs at 4.50 Å, none at 5.40 Å and none at 7.09 Å", "energy_meV_per_magnetic_atom": -8.4}, {"order": "parallel spins", "energy_meV_per_magnetic_atom": 0}]}, "ground_state": {"method": "r²SCAN+rVV10", "program": "dft", "energy_above_hull_meV_per_atom": 59}, "notes_on_the_results": {"notes": ["By their coarse meshes of k-points, the list's energies can be several meV off.", "Spins are parallel out to 4.33 Å, and opposed in all of the Ce1–Ce1 pairs at 4.38 Å and in none of the Ce1–Ce2 pairs at 4.50 Å. The pairs that S bridges at over 140° are Ce–S–Ce at 5.41 Å (143°), all opposed.", "This is the lowest state found from 27 collinear starts. The list's distances and energies, per Ce, are from rougher runs with fewer k-points, on the structure relaxed from parallel spins. With the two compared states relaxed and with the full k-points, this state lies 6.8 meV per Ce below parallel spins. The list leaves out further states, from −3.1 up."]}}